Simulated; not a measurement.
{"formula": "La3O2N", "space_group": "Fddd", "property": "band gap", "method": {"name": "HSE06, without phonons or spin–orbit coupling", "program": "dft", "known_error": "In our tests HSE06 closed several narrow gaps, of up to 0.3 eV, and an optical one of 0.75 eV. A zero can also be false where the real crystal has a lower symmetry."}, "notes": ["The calculation keeps the crystal's symmetry, so it could miss a gap that needs orbitals or charges to order, or atoms to pair."], "caution": "The crystal's structure or ground state is in some doubt; see the notes after the results.", "values": {"band_gap_eV": 0.0}, "structure": {"origin_choice": 2, "cell": {"a": 7.339, "b": 10.393, "c": 22.061}, "sites": [["La", "16e", 0.3713, 0.125, 0.125], ["La", "32h", 0.1232, 0.3728, 0.2091], ["O", "16g", 0.125, 0.125, 0.3735], ["O", "16g", 0.125, 0.125, 0.5401], ["N", "16g", 0.125, 0.125, 0.0419]], "relaxed_in": "r²SCAN", "starting_structure": "a guess, made by putting other elements into another crystal's structure, and relaxing or resizing it with learned potentials"}, "ground_state": {"method": "r²SCAN", "program": "dft", "energy_above_hull_meV_per_atom": 0, "band_gap_eV": 0.0, "magnetic_order": "none"}, "notes_on_the_results": {"notes": ["The remaining notes are on the crystal's structure and ground state.", "Learned potentials relaxed some other structures of this formula and put them higher, and DFT didn't calculate them, so one may still be lower."]}, "run_times": {"this_property": ["HSE06 single point with band energies (24 atoms, 48 k-points, bands at 9 k-points): 43 s on 32 vCPUs (AMD EPYC)."]}}